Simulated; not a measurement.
{"material": "amorphous Fe₆₈B₃₂", "nominal_atomic_percent": {"B": 32.0, "Fe": 68.0}, "how_its_cells_were_made": "The learned potential PET-OMat-S 1.0 cooled 4 melts of about 100 atoms (starting temperature 2300 to 2600 K) at 63 to 70 K/ps, with its pressure corrected to DFT's, to 45% of their starting temperature, and then to 300 K in a few ps. VASP, in r²SCAN at one k-point, with collinear spin from a ferromagnetic start, then relaxed each glass's atoms and volume at 0 K. So fast a quench leaves more disorder than a real glass has, and the composition may really crystallise or unmix.", "cell": "Number 4 of 4. One cell's values scatter about the glass's.", "atoms_in_the_cell": {"B": 32, "Fe": 68}, "structure": {"method": "A learned potential's quench, relaxed in r²SCAN by VASP.", "cubic_cell_side_angstrom": 9.874, "positions_angstrom": {"B": [[8.18, 0.25, 3.9], [4.05, 7.11, 3.94], [4.86, 0.38, 6.69], [5.65, 8.05, 1.06], [8.11, 4.33, 4.7], [0.94, 6.95, 3.47], [1.8, 5.74, 8.69], [2.99, 7.27, 0.81], [5.08, 1.5, 3.78], [5.72, 7.48, 4.38], [9.68, 2.53, 9.68], [1.4, 0.09, 3.14], [3.4, 2.48, 0.43], [9.11, 5.35, 1.25], [6.15, 4.45, 1.63], [7.23, 3.09, 1.83], [1.13, 2.15, 6.75], [2.47, 4.14, 3.32], [7.21, 6.86, 3.46], [2.98, 2.82, 7.26], [2.38, 6.53, 7.19], [9.64, 8.14, 7.88], [7.23, 2.97, 8.38], [3.79, 2.85, 3.6], [5.29, 9.53, 8.27], [9.81, 8.25, 0.76], [3.26, 5.56, 0.7], [9.2, 8.39, 6.23], [7.09, 5.94, 8.83], [5.46, 4.25, 5.87], [2.24, 0.08, 8.77], [0.64, 1.81, 1.08]], "Fe": [[4.1, 4.04, 1.85], [1.82, 3.8, 1.26], [0.29, 6.24, 7.19], [0.41, 4.83, 3.25], [6.48, 1.27, 7.65], [6.58, 8.73, 2.77], [8.46, 2.43, 3.82], [9.24, 3.21, 1.68], [0.72, 1.02, 4.92], [7.82, 8.87, 0.71], [5.89, 0.22, 0.28], [9.03, 7.21, 2.39], [6.65, 5.72, 5.1], [2.29, 0.67, 1.08], [0.63, 0.13, 7.34], [4.02, 1.37, 8.56], [5.28, 5.24, 9.78], [7.98, 9.4, 8.18], [5.38, 6.17, 2.65], [0.16, 0.17, 9.62], [1.31, 4.17, 7.31], [5.99, 8.47, 6.59], [1.67, 2.1, 8.88], [1.51, 7.96, 9.03], [1.05, 6.28, 0.94], [6.52, 0.92, 4.98], [8.89, 6.82, 9.4], [3.58, 4.74, 6.72], [1.27, 2.3, 3.01], [5.31, 3.51, 7.83], [9.79, 3.52, 5.55], [8.31, 4.68, 7.49], [7.79, 4.95, 2.82], [3.7, 6.6, 8.77], [1.4, 8.08, 6.22], [7.61, 8.35, 4.91], [7.19, 3.08, 6.09], [4.15, 4.87, 4.39], [7.07, 6.47, 1.06], [4.07, 7.0, 5.95], [5.98, 7.71, 8.98], [7.83, 7.06, 7.14], [8.53, 0.69, 6.03], [0.23, 4.52, 9.37], [3.46, 8.71, 7.47], [9.12, 2.31, 7.8], [4.36, 1.44, 1.9], [3.07, 0.9, 3.86], [2.27, 3.1, 5.16], [9.12, 6.28, 4.91], [9.42, 0.25, 2.17], [7.7, 4.23, 0.04], [7.88, 1.57, 0.13], [4.57, 2.33, 5.7], [4.06, 8.61, 2.34], [3.21, 4.04, 9.09], [5.66, 2.72, 0.25], [2.43, 8.37, 4.23], [6.01, 3.44, 3.72], [6.87, 1.18, 2.42], [5.73, 5.85, 7.29], [1.53, 8.36, 1.95], [1.89, 5.77, 5.07], [2.73, 0.84, 6.42], [9.84, 8.75, 4.2], [3.84, 8.93, 9.87], [4.63, 9.36, 4.79], [2.73, 6.14, 2.67]]}}, "density": {"method": "The volume that VASP's r²SCAN gave after the learned potential's quench.", "known_error": "Against 31 measured amorphous metals it was 3% high on average, and its root-mean-square error in a change was 9%.", "g_per_cm3": 7.15}}